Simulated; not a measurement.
{"series": "A molecule breaks one of a surface atom's bonds (the etchant: HF; the surface: Si(100)-(2×1), with one OH and one H on each dimer, and every OH on the same side of the row; the site: 1; the bond: to *Si (a back bond); the atom's end groups: (OH); the atom's bonds to the solid: 3)", "what_changes": "the proton's relay", "about": "These values are gathered from the members' own records, and the series may have further members that aren't given here. A pair of members is compared in the methods that have both. The methods disagree on it if two put it in opposite orders, each by more than any stated margin, and it's otherwise too close to tell if one is within that margin. Signs are counted likewise. A percentage is null where the mean size is within the margin. Agreement between methods doesn't show that they're right.", "quantities": [{"quantity": "the barrier from the lowest earlier minimum on the surface to the saddle, in eV"}, {"quantity": "the largest rise on the whole way from the reactants to the products, any desorption included, in eV"}, {"quantity": "the saddle's energy from the gas, in eV"}, {"quantity": "the adsorption energy, in eV", "methods_and_checks": [{"for": ["HF", "none"], "about": "Plane-wave PAW DFT on slabs in the DFT code, with no zero-point terms. A learned potential proposed the structures, r²SCAN+rVV10 converged them, and any other method is a single point on those. Where 17 saddles from the same search were set against experiments, mostly for small molecules on silicon and metals, r²SCAN+rVV10's energy from the gas was off by 0.38 eV on average (70% of their mean size), and too low in 16. Against seven measured activation energies of eliminations from silanes, halodisilanes and germanes in the gas, r²SCAN+rVV10 with zero-point terms was off by 0.18 eV on average (8%), and missed our mark on the changes between like reactions (0.28 eV off, or about 100% of their mean size). On those molecules ωB97M-V (7%) and CCSD(T) (5%) met our marks. The highest step of one atom's removal didn't predict the measured activation energies of eight whole etches of Si and SiO₂, and missed our mark. Three of those, all by halogens or their atoms, had a stage for which no path to a stable product was found, and the other five were off by 0.8 eV on average (about 80%). RPBE has no dispersion term, so can put a state that dispersion binds, as it does a large adsorbed molecule, far too high. The methods' agreement is therefore also counted without it. A value “on a cluster” is a hybrid's on the slab, corrected to the named method on a cluster that is cut from it, and so isn't independent of that hybrid's."}, {"for": ["H₂O"], "about": "Plane-wave PAW DFT on slabs in the DFT code, with no zero-point terms. A learned potential proposed the structures, r²SCAN+rVV10 converged them, and any other method is a single point on those. Where 17 saddles from the same search were set against experiments, mostly for small molecules on silicon and metals, r²SCAN+rVV10's energy from the gas was off by 0.38 eV on average (70% of their mean size), and too low in 16. Against seven measured activation energies of eliminations from silanes, halodisilanes and germanes in the gas, r²SCAN+rVV10 with zero-point terms was off by 0.18 eV on average (8%), and missed our mark on the changes between like reactions (0.28 eV off, or about 100% of their mean size). On those molecules ωB97M-V (7%) and CCSD(T) (5%) met our marks. The highest step of one atom's removal didn't predict the measured activation energies of eight whole etches of Si and SiO₂, and missed our mark. Three of those, all by halogens or their atoms, had a stage for which no path to a stable product was found, and the other five were off by 0.8 eV on average (about 80%). RPBE has no dispersion term, so can put a state that dispersion binds, as it does a large adsorbed molecule, far too high. The methods' agreement is therefore also counted without it."}], "members": [{"member": "HF", "r²SCAN+rVV10": -1.49, "CCSD(T) on a cluster": -1.27, "HSE06-D3(BJ)": -1.37, "rev-vdW-DF2": -1.41, "RPBE": -0.76, "ωB97M-V": -1.33}, {"member": "H₂O", "r²SCAN+rVV10": -1.48, "HSE06-D3(BJ)": -1.37, "rev-vdW-DF2": -1.39, "RPBE": -0.67, "ωB97M-V": -1.31}, {"member": "none", "r²SCAN+rVV10": -0.73, "CCSD(T) on a cluster": -0.63, "HSE06-D3(BJ)": -0.68, "rev-vdW-DF2": -0.69, "RPBE": -0.38, "ωB97M-V": -0.67}], "agreement": {"margin": 0.03, "all methods but CCSD(T) on a cluster and RPBE": {"on_each_member's_sign": {"agree": 3, "disagree": 0}, "on_each_pair's_order": {"agree": 2, "disagree": 0, "too_close_to_tell": 1}}, "all methods": {"on_each_member's_sign": {"agree": 3, "disagree": 0}, "on_each_pair's_order": {"agree": 2, "disagree": 0, "too_close_to_tell": 1}}, "HSE06-D3(BJ) against r²SCAN+rVV10": {"on_each_member's_sign": {"agree": 3, "disagree": 0}, "on_each_pair's_order": {"agree": 2, "disagree": 0, "too_close_to_tell": 1}, "mean_difference": 0.0933, "mean_absolute_difference_as_percent_of_the_mean_size": 7.6, "mean_absolute_difference_in_changes_between_members_as_percent_of_their_mean_size": 9.2}, "rev-vdW-DF2 against r²SCAN+rVV10": {"on_each_member's_sign": {"agree": 3, "disagree": 0}, "on_each_pair's_order": {"agree": 2, "disagree": 0, "too_close_to_tell": 1}, "mean_difference": 0.07, "mean_absolute_difference_as_percent_of_the_mean_size": 5.7, "mean_absolute_difference_in_changes_between_members_as_percent_of_their_mean_size": 6.6}, "ωB97M-V against r²SCAN+rVV10": {"on_each_member's_sign": {"agree": 3, "disagree": 0}, "on_each_pair's_order": {"agree": 2, "disagree": 0, "too_close_to_tell": 1}, "mean_difference": 0.13, "mean_absolute_difference_as_percent_of_the_mean_size": 10.5, "mean_absolute_difference_in_changes_between_members_as_percent_of_their_mean_size": 14.5}, "RPBE against r²SCAN+rVV10": {"on_each_member's_sign": {"agree": 3, "disagree": 0}, "on_each_pair's_order": {"agree": 2, "disagree": 0, "too_close_to_tell": 1}, "mean_difference": 0.63, "mean_absolute_difference_as_percent_of_the_mean_size": 51.1, "mean_absolute_difference_in_changes_between_members_as_percent_of_their_mean_size": 60.5}, "CCSD(T) on a cluster against r²SCAN+rVV10": {"on_each_member's_sign": {"agree": 2, "disagree": 0}, "on_each_pair's_order": {"agree": 1, "disagree": 0}, "mean_difference": 0.16, "mean_absolute_difference_as_percent_of_the_mean_size": 14.4, "mean_absolute_difference_in_changes_between_members_as_percent_of_their_mean_size": 15.8}}}, {"quantity": "the reaction energy, in eV", "methods_and_checks": [{"for": ["HF", "none"], "about": "Plane-wave PAW DFT on slabs in the DFT code, with no zero-point terms. A learned potential proposed the structures, r²SCAN+rVV10 converged them, and any other method is a single point on those. Where 17 saddles from the same search were set against experiments, mostly for small molecules on silicon and metals, r²SCAN+rVV10's energy from the gas was off by 0.38 eV on average (70% of their mean size), and too low in 16. Against seven measured activation energies of eliminations from silanes, halodisilanes and germanes in the gas, r²SCAN+rVV10 with zero-point terms was off by 0.18 eV on average (8%), and missed our mark on the changes between like reactions (0.28 eV off, or about 100% of their mean size). On those molecules ωB97M-V (7%) and CCSD(T) (5%) met our marks. The highest step of one atom's removal didn't predict the measured activation energies of eight whole etches of Si and SiO₂, and missed our mark. Three of those, all by halogens or their atoms, had a stage for which no path to a stable product was found, and the other five were off by 0.8 eV on average (about 80%). RPBE has no dispersion term, so can put a state that dispersion binds, as it does a large adsorbed molecule, far too high. The methods' agreement is therefore also counted without it. A value “on a cluster” is a hybrid's on the slab, corrected to the named method on a cluster that is cut from it, and so isn't independent of that hybrid's. A relay comes back unchanged, so it can't change this energy. Any differences here only show which forms of the surface and the product each case's search found."}, {"for": ["H₂O"], "about": "Plane-wave PAW DFT on slabs in the DFT code, with no zero-point terms. A learned potential proposed the structures, r²SCAN+rVV10 converged them, and any other method is a single point on those. Where 17 saddles from the same search were set against experiments, mostly for small molecules on silicon and metals, r²SCAN+rVV10's energy from the gas was off by 0.38 eV on average (70% of their mean size), and too low in 16. Against seven measured activation energies of eliminations from silanes, halodisilanes and germanes in the gas, r²SCAN+rVV10 with zero-point terms was off by 0.18 eV on average (8%), and missed our mark on the changes between like reactions (0.28 eV off, or about 100% of their mean size). On those molecules ωB97M-V (7%) and CCSD(T) (5%) met our marks. The highest step of one atom's removal didn't predict the measured activation energies of eight whole etches of Si and SiO₂, and missed our mark. Three of those, all by halogens or their atoms, had a stage for which no path to a stable product was found, and the other five were off by 0.8 eV on average (about 80%). RPBE has no dispersion term, so can put a state that dispersion binds, as it does a large adsorbed molecule, far too high. The methods' agreement is therefore also counted without it. A relay comes back unchanged, so it can't change this energy. Any differences here only show which forms of the surface and the product each case's search found."}], "members": [{"member": "HF", "r²SCAN+rVV10": -0.99, "CCSD(T) on a cluster": -0.9, "HSE06-D3(BJ)": -0.75, "rev-vdW-DF2": -0.86, "RPBE": -0.38, "ωB97M-V": -1.01}, {"member": "H₂O", "note": "It's to the lowest product found. The path's own is -0.90 eV in r²SCAN+rVV10.", "r²SCAN+rVV10": -0.99, "HSE06-D3(BJ)": -0.75, "rev-vdW-DF2": -0.86, "RPBE": -0.37, "ωB97M-V": -1.01}, {"member": "none", "note": "It's to the lowest product found. The path's own is -0.90 eV in r²SCAN+rVV10.", "r²SCAN+rVV10": -0.99, "CCSD(T) on a cluster": -0.9, "HSE06-D3(BJ)": -0.75, "rev-vdW-DF2": -0.86, "RPBE": -0.37, "ωB97M-V": -1.01}], "agreement": {"margin": 0.03, "all methods but CCSD(T) on a cluster and RPBE": {"on_each_member's_sign": {"agree": 3, "disagree": 0}, "on_each_pair's_order": {"agree": 0, "disagree": 0, "too_close_to_tell": 3}}, "all methods": {"on_each_member's_sign": {"agree": 3, "disagree": 0}, "on_each_pair's_order": {"agree": 0, "disagree": 0, "too_close_to_tell": 3}}, "HSE06-D3(BJ) against r²SCAN+rVV10": {"on_each_member's_sign": {"agree": 3, "disagree": 0}, "on_each_pair's_order": {"agree": 0, "disagree": 0, "too_close_to_tell": 3}, "mean_difference": 0.24, "mean_absolute_difference_as_percent_of_the_mean_size": 24.2, "mean_absolute_difference_in_changes_between_members_as_percent_of_their_mean_size": null}, "rev-vdW-DF2 against r²SCAN+rVV10": {"on_each_member's_sign": {"agree": 3, "disagree": 0}, "on_each_pair's_order": {"agree": 0, "disagree": 0, "too_close_to_tell": 3}, "mean_difference": 0.13, "mean_absolute_difference_as_percent_of_the_mean_size": 13.1, "mean_absolute_difference_in_changes_between_members_as_percent_of_their_mean_size": null}, "ωB97M-V against r²SCAN+rVV10": {"on_each_member's_sign": {"agree": 3, "disagree": 0}, "on_each_pair's_order": {"agree": 0, "disagree": 0, "too_close_to_tell": 3}, "mean_difference": -0.02, "mean_absolute_difference_as_percent_of_the_mean_size": 2.0, "mean_absolute_difference_in_changes_between_members_as_percent_of_their_mean_size": null}, "RPBE against r²SCAN+rVV10": {"on_each_member's_sign": {"agree": 3, "disagree": 0}, "on_each_pair's_order": {"agree": 0, "disagree": 0, "too_close_to_tell": 3}, "mean_difference": 0.617, "mean_absolute_difference_as_percent_of_the_mean_size": 62.3, "mean_absolute_difference_in_changes_between_members_as_percent_of_their_mean_size": null}, "CCSD(T) on a cluster against r²SCAN+rVV10": {"on_each_member's_sign": {"agree": 2, "disagree": 0}, "on_each_pair's_order": {"agree": 0, "disagree": 0, "too_close_to_tell": 1}, "mean_difference": 0.09, "mean_absolute_difference_as_percent_of_the_mean_size": 9.1, "mean_absolute_difference_in_changes_between_members_as_percent_of_their_mean_size": null}}}]}